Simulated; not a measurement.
{"step": "Al(CH3)2BrCl* → Al(CH3)2Br* + Cl*", "face": "Al₃Sc(111)", "about": "Part of a network of reactions for the thermal atomic layer deposition of Al3Sc on itself. The slab was cut from the crystal at rev-vdW-DF2's lattice (a = 4.094 Å), and is 7.3 Å thick, with its lowest 50% of atoms held and Al and Sc outermost. In rev-vdW-DF2 it had the lowest surface energy of 9 endings of 5 low-index faces that aren't polar, each in its smallest cell, at chemical potentials midway between those of the film's equilibria with its two neighbouring solids. In rev-vdW-DF2's tests of this slab with Cl, CO and an adatom, a finer k-mesh than the energies' moved an energy of adsorption by up to 0.03 eV (2.3%), a wider cell (where the site was the same) by 0.04 eV (2.8%), and more held layers by 0.11 eV (7.6%), where the percentages are of those energies' mean size.", "method": "Plane-wave PAW DFT in our DFT code. rev-vdW-DF2 made the structures and vibrations, from starts that learned potentials proposed, and r²SCAN+rVV10, optB88-vdW and RPBE are single points on those structures. optB88-vdW is close kin to rev-vdW-DF2, so their agreement shows little, and RPBE has no dispersion, so it binds large fragments too weakly. A star marks what is adsorbed. Each fragment is alone in its cell on a clean face, where a film that grows is crowded and rough. Energies are electronic, with no zero-point energy unless they say so. The slab is Al48Sc16, with its lowest 32 atoms held, in a cell of 1.16 nm² by 27.5 Å, with a dipole correction. Its k-mesh is 2×2 shifted for structures and 3×3 shifted for energies, which are extrapolated from a Gaussian smearing of 0.2 eV. Each energy had a search for lower electronic states. rev-vdW-DF2's also tested for a magnet, and the other methods have spin only where it found one. Wavenumbers are with the slab held still, so by the reduced mass the stretch of a bond to one of its atoms is too low, by up to about half where that atom is much the lighter. Reactants and products are each at their lowest found, and apart, from runs that aren't among those timed here. Atoms count as bonded within 1.22 times the sum of their covalent radii plus 0.1 Å, and hollows of different stacking aren't told apart.", "search": "The learned potential PET-MAD began 18 scans and 40 guesses with the bonds half made, and refined the lowest, which it also tried at 24 other places. Another learned potential climbed from 32 copies of the lowest tops. DFT tried 3 of the lowest paths, and a lower one may exist. Moves between sites and conformers are taken to be faster than the step. One calculator jumped between all these structures, which is the likely cause of any warning on its trajectory's energy.", "known_errors": ["Against 15 barriers of small molecules on Ru, Rh, Ir and NiAl, derived from measurements (three are those of functionals that match molecular beams, one of them RPBE), the mean absolute error was 0.41 eV (46% of the mean size) in rev-vdW-DF2, 0.50 (55%) in r²SCAN+rVV10, 0.35 (39%) in optB88-vdW and 0.16 (18%) in RPBE. On average rev-vdW-DF2 put the 7 from the gas 0.56 eV (77%) too low, the 5 splittings on the surface 0.29 eV (31%) too low and the 3 recombinations 0.28 eV (22%) too high. In rev-vdW-DF2, 29 differences between them of over 0.2 eV (0.87 on average) were 58% off, and 86% had the right sign. So rev-vdW-DF2 missed our pass mark (0.2 eV and 25%, with differences under 50% off and 85% right in sign). RPBE met it. Trends between faces are barely tested. No measured case had a halogen, a precursor or a large ligand, or was on Mo or a silicide.", "In all 26 whole reactions that were checked against tabulated enthalpies (of metal halides, carbonyls and RuO₄), all four methods put the way from the gaseous precursor to the film too far uphill, by a mean 1.6 to 1.9 eV a molecule (47% to 57% of the mean size). Their spread doesn't show this error, and how it's shared among the steps is unknown.", "A random 162 steps were searched again on PET-MAD alone, about three times as hard and from another seed. In rev-vdW-DF2 its top was over 0.1 eV lower (about 14% of a typical barrier) in 24, and that much higher in 11. Only 10 of the lower ones were converged saddles that lead to the products, and those were at most 0.5 eV lower.", "As a test of the program alone, VASP made r²SCAN+rVV10 single points on the same structures for 1099 steps of smaller fragments without spin. Its barriers differed from our DFT code's by a mean 0.004 eV (0.6% of their mean size), and by at most 0.03."], "outcome": "The top is a saddle that was converged on DFT's forces, with a negative curvature along its mode. DFT relaxations from its two sides gave the structures before and after it. Those could stop at 0.05 eV/Å, so either may be a shelf and no true minimum.", "top_above_the_reactants_eV": {"rev-vdW-DF2": 0.16, "r²SCAN+rVV10": 0.18, "optB88-vdW": 0.18, "RPBE": 0.24, "range": "0.08 eV, 42% of their mean size (0.02 eV without RPBE)"}, "reaction_energy_eV": {"rev-vdW-DF2": -0.33, "r²SCAN+rVV10": -0.36, "optB88-vdW": -0.27, "RPBE": -0.21, "range": "0.15 eV, 51% of their mean size (0.09 eV without RPBE)", "signs": "agree"}, "rates": {"about": "By transition-state theory, at kT/h over the highest in free energy of the top and the two sides, with no tunnelling, diffusion or count of equivalent paths. Where two fragments meet, a constant is per site, and is to be multiplied by both coverages. The adsorbate's atoms vibrate harmonically on a rigid slab, with imaginary modes and those under 50 cm⁻¹ raised to that, which understates the entropy of what is loosely bound.", "°C": [200, 300, 400], "forward": {"rev-vdW-DF2_zero_point_change_to_the_top_eV": 0.0, "rev-vdW-DF2_prefactor_over_the_top_at_300_°C_per_s": "1.3e+12", "log10_rate_constant_per_s": {"rev-vdW-DF2": [10.5, 10.8, 11.0], "r²SCAN+rVV10": [10.2, 10.6, 10.8], "optB88-vdW": [10.3, 10.6, 10.9], "RPBE": [9.6, 10.0, 10.4], "range": [0.9, 0.8, 0.6], "range_without_RPBE": [0.3, 0.2, 0.2]}}, "backward": {"rev-vdW-DF2_zero_point_change_to_the_top_eV": 0.0, "rev-vdW-DF2_prefactor_over_the_top_at_300_°C_per_s": "3.6e+12", "log10_rate_constant_per_s": {"rev-vdW-DF2": [7.3, 8.2, 8.9], "r²SCAN+rVV10": [6.7, 7.8, 8.5], "optB88-vdW": [7.7, 8.6, 9.2], "RPBE": [7.7, 8.5, 9.1], "range": [1.0, 0.8, 0.7], "range_without_RPBE": [1.0, 0.8, 0.7]}}}, "in_rev-vdW-DF2": {"apart": {"Al(CH3)2BrCl*": "Br to 1 Sc; Cl to 1 Sc", "Al(CH3)2Br*": "Al to 2 Al and 1 Sc; Br to 1 Sc", "Cl*": "Cl to 1 Al and 1 Sc"}, "along_the_path": {"before": {"eV_against_the_top_on_the_structures_mesh": -0.16, "parting_Al1–Cl11_Å": 2.3, "bonded": "Br to 1 Sc; Cl to 1 Sc"}, "top": {"eV_against_the_top_on_the_structures_mesh": 0.0, "parting_Al1–Cl11_Å": 2.6, "bonded": "Br to 1 Sc; Cl to 1 Al and 1 Sc"}, "after": {"eV_against_the_top_on_the_structures_mesh": -0.37, "parting_Al1–Cl11_Å": 3.31, "bonded": "Al to 1 Al and 1 Sc; Br to 1 Sc; Cl to 1 Al and 1 Sc"}}, "at_the_top": {"bonds_to_the_slab_Å": {"Br2–Sc(s)": [2.73], "Cl11–Sc(s)": [2.61], "Cl11–Al(s)": [2.69]}, "own_bonds_Å": {"Al1–Br2": 2.48, "Al1–C3": 1.95, "Al1–C7": 1.95, "Al1–Cl11": 2.6}, "bader_charge_e": -0.85, "bader_charges_e": {"Al1": 2.21, "Br2": -0.78, "C3": -0.72, "C7": -0.72, "Cl11": -0.84}, "work_function_eV": {"clean": 4.43, "with_it": 4.4}, "d_band_centre_of_the_bonded_atoms_when_clean_eV": 1.95, "largest_move_of_a_slab_atom_Å": 0.25, "wavenumbers_cm-1": "52i 27 34 43 70 90 101 115 123 133 141 148 166 191 247 542 594 648 688 703 704 1178 1182 1391 1395 1396 1403 2927 2930 2998 3001 3013 3015", "structure_Å": "Al1 0.00 0.00 3.36; Br2 0.83 2.24 2.71; C3 -1.86 0.30 3.89; H4 -1.91 1.09 4.65; H5 -2.31 -0.62 4.31; H6 -2.47 0.61 3.03; C7 1.55 -0.82 4.21; H8 1.96 -0.16 5.00; H9 2.36 -0.99 3.48; H10 1.30 -1.79 4.66; Cl11 -0.52 -2.16 2.03; Sc(s) 0.88 2.29 -0.02; Sc(s) -1.96 -2.70 -0.08; Al(s) 1.00 -2.81 -0.10"}}, "run_times": ["a search for a fragment's poses with the learned potential PET-MAD (75 atoms): 514 s on 16 vCPUs (AMD EPYC).", "a search for a step's saddles with the learned potential PET-MAD (75 atoms): 1,377 s on 16 vCPUs (AMD EPYC).", "rev-vdW-DF2 search for a saddle and its ends in our DFT code, with the learned potential PET-MAD choosing the steps, 2 runs (75 atoms): 333 to 436 s each on 16 vCPUs (AMD EPYC).", "rev-vdW-DF2 relaxation of a slab in our DFT code (64 atoms): 17 s on 16 vCPUs (AMD EPYC).", "rev-vdW-DF2 single point on a slab in our DFT code, with a search for lower electronic states, 3 runs (64 to 75 atoms): 16 to 229 s each on 16 vCPUs (AMD EPYC, Intel Xeon).", "r²SCAN+rVV10 single point on a slab in our DFT code, with a search for lower electronic states, 2 runs (64 to 75 atoms): 80 to 87 s each on 16 vCPUs (AMD EPYC).", "optB88-vdW single point on a slab in our DFT code, with a search for lower electronic states, 2 runs (64 to 75 atoms): 23 to 45 s each on 16 vCPUs (AMD EPYC).", "RPBE single point on a slab in our DFT code, with a search for lower electronic states, 2 runs (64 to 75 atoms): 19 to 23 s each on 16 vCPUs (AMD EPYC).", "searches for saddles and their ends with a learned potential, and not DFT (75 atoms): 25 s on one shared H100.", "rev-vdW-DF2 force constants of an adsorbate by finite differences in our DFT code, 2 runs (75 atoms): 268 to 274 s each on 16 vCPUs (AMD EPYC)."]}